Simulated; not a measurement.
{"formula": "NiGe", "space_group": "Pnma", "property": "dilute substitutional solute", "of": {"solute": "Bi"}, "method": {"name": "r²SCAN supercell, relaxed in a fixed cell and corrected for its strain", "program": "dft", "known_error": "In pure non-magnetic metals, plain r²SCAN missed 22 measured heats of solution by 0.13 eV on average and up to 0.5, 32 changes of volume by 0.6 Å³ and up to 3.8, with transition metals' the worst, and 18 bindings with a vacancy by 0.07 eV and up to 0.2, and all three heats at saturation were 0.3 to 0.7 eV too high; no compound was checked."}, "notes": ["One atom of Bi took the place of one of Ge or Ni in a supercell of 64 atoms that repeats every 10.5 Å, and the atoms were relaxed in the fixed cell. Each of two unlike sites was calculated.", "No site between the atoms was calculated. Each relaxation kept its starting symmetry, so a lower form with less would have been missed. Zero-point motion and the entropy of vibrations are left out."], "caution": "Some of these results are doubtful; see the notes after them.", "values": {"replaces": "Ge", "heat_of_solution_from_its_element_eV": 1.38, "chemical_potential_of_the_replaced_atom_for_that_heat_from_its_element_eV": -0.23, "heat_of_solution_at_saturation_eV": 1.38, "change_of_volume_Å3_per_solute_atom": 11.7}, "structure": {"cell": {"a": 5.317, "b": 3.443, "c": 5.807}, "sites": [["Ni", "4c", 0.0049, 0.25, 0.1924], ["Ge", "4c", 0.1906, 0.25, 0.5857]], "relaxed_in": "r²SCAN", "starting_structure": "a measured one from the Crystallography Open Database"}, "ground_state": {"method": "r²SCAN", "program": "dft", "energy_above_hull_meV_per_atom": 0, "magnetic_order": "none"}, "notes_on_the_results": {"notes": ["Its heat of solution on Ge is 1.38 eV, counted from rhombohedral Bi (space group R-3m). That is for the growth of the host that favours the solute most, with a chemical potential, counted from the element at 0 K, of −0.23 eV for Ge, in equilibrium with solid Ni₃Ge₂ (structure by analogy). It would be 4.15 eV on Ni, in the growth that favours each. None of the compounds of Bi that were calculated would form first in that growth, so the heat at saturation is the same. The higher that is, the less dissolves.", "Relaxing moves the nearest atoms: 6 Ni by 0.08 to 0.19 Å outwards. By the cell's stress and the host's bulk modulus, each atom of Bi would swell the crystal by 11.7 Å³, or 88% of a mean atom's volume. For the fixed cell's strain, 0.05 eV has been taken off its energy there. For so large a misfit, larger cells changed the heats by up to 0.2 eV in our tests. No moment was put on the solute."]}, "run_times": {"this_property": ["Choice of a supercell: 3 s on 16 vCPUs (Intel Xeon).", "r²SCAN single point, 7 runs: from 8 s (8 atoms, 1,536 k-points) to 5.5 min (64 atoms, 192 k-points) on 16 vCPUs (AMD EPYC), summing to 16 min.", "r²SCAN relaxation in a fixed cell, 4 runs (64 atoms, 3×3×3 k-mesh): from 77 s (4 steps) to 2.2 min (7 steps) on 16 vCPUs (AMD EPYC), summing to 7.0 min.", "Together these used 6.1 vCPU-hours.", "Its runs, timed or not, include those on the perfect crystal, but not any shared ones behind its elements' energies and its competing phases."]}}